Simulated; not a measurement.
{"formula": "ScFeZn", "space_group": "Imma", "property": "orbital make-up of the electronic states", "method": {"name": "r²SCAN, with Löwdin's projections of the states", "program": "our DFT code", "known_error": "In our tests on 61 crystals, our DFT code and VASP agreed within 0.05 eV on a centre and 1 point on a share nine times in ten, but another choice of orbitals often changes a share by 10 to 60% of itself, and typically moves a centre by 0.1 eV, or by 0.3 for an early metal's d and 0.7 for a metal's p."}, "notes": ["Our DFT code projects the states on free atoms' orbitals, made orthogonal by Löwdin's method, and our own script averages over energy, so counts and shares are approximate.", "A shell's centre is the mean energy of the middle 80% of its filled states, over all its element's atoms, and its marks are the means around their 10% and 90% points. Its count includes its share of the bonds, so a formally empty shell has one too.", "In our tests against measurement (in arXiv:1505.05245 and arXiv:2007.11150), r²SCAN put the d states of Zn and Cd 1.6 to 3.2 eV too high.", "Energies are from the Fermi level, and states are counted down to −12 eV, or −17 for Sc 3d and Zn 3d. A shell may have gaps between its marks, so its centre is a mean and needn't be a level. Weight in a distant band can pull a mark far out, and the centre too.", "Densities of states are of both spins, and are converged to about 5%, except beside narrow peaks and in dips. Those at the Fermi level are averaged over about 0.1 eV, so beside a steep edge they take in its tail.", "The rest of the states lies in shells that aren't named, such as most elements' outer s, or in no orbital, as between the atoms. Most metals' empty p shells aren't projected on, so their neighbours' counts and shares take in part of that weight.", "The d shell of Sc is wide enough to take in part of the neighbours' states, so its weight in the filled states and at the Fermi level can be too high.", "The remaining notes are on the crystal's structure and ground state.", "r²SCAN puts the magnetic metals Cr, Fe and Co too low in energy beside many of their compounds, so one that has been made can seem unstable, most of all where that element is among its competing phases.", "r²SCAN can give a metal moments that are too large, or that the real one lacks, and can choose the wrong order."], "caution": "The crystal's structure or ground state is in some doubt; see the notes after the results.", "values": {"filled_shells": {"Sc 3d": {"electrons_per_atom": 2.0, "centre_eV": -1.55, "lower_mark_eV": -4.6, "upper_mark_eV": -0.2}, "Fe 3d": {"electrons_per_atom": 6.8, "centre_eV": -2.29, "lower_mark_eV": -3.7, "upper_mark_eV": -0.5}, "Zn 3d": {"electrons_per_atom": 9.9, "centre_eV": -7.28, "lower_mark_eV": -7.7, "upper_mark_eV": -6.9}}, "states_at_the_fermi_level_per_eV_per_atom": 0.64, "mean_states_per_eV_per_atom_in_ranges_from_the_fermi_level": {"−1.5 to 0 eV": 0.91, "−0.3 to 0 eV": 0.92, "0 to 0.3 eV": 0.66, "0 to 1.5 eV": 0.85}, "shares_at_the_fermi_level_percent": {"Fe 3d": 38, "Sc 3d": 37, "Zn 3d": 1, "the rest": 24}, "states_at_the_fermi_level_per_eV_per_atom_of_its_element": {"Sc 3d": 0.71, "Fe 3d": 0.72, "Zn 3d": 0.015}}, "structure": {"cell": {"a": 5.053, "b": 5.14, "c": 7.247}, "sites": [["Sc", "4e", 0, 0.25, 0.6171], ["Fe", "4c", 0.25, 0.25, 0.25], ["Zn", "4a", 0, 0, 0]], "relaxed_in": "r²SCAN", "starting_structure": "a calculated one from the Alexandria database"}, "ground_state": {"method": "r²SCAN", "program": "our DFT code", "energy_above_hull_meV_per_atom": 91, "magnetic_order": "antiferromagnetic"}, "notes_on_the_results": {"notes": ["Within 1.5 eV of the Fermi level the density of states, per eV and atom and averaged over about 0.1 eV, is highest (1.41) at +1.35 eV. Within 1.5 eV of the Fermi level it is lowest (0.60) at +0.10 eV.", "The remaining notes are on the crystal's structure and ground state.", "In its magnetic order, a distortion shifts atoms by up to 0.02 Å, which is averaged out in the structure that is given."]}, "run_times": {"this_property": ["Our DFT code, r²SCAN single point with density of states (24 atoms, 147 k-points, 845-point k-mesh for the density of states, spin-polarised): 3.0 min on 16 vCPUs (Intel Xeon)."]}}